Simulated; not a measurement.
{"material": "Zn₀.₆₈₇₅Mg₀.₃₁₂₅Se₀.₃₁₂₅Te₀.₆₈₇₅/GaSb on GaSb(110)", "family": "junctions between semiconductors of different families", "design": {"substrate": "GaSb", "face": "110", "first": "Zn0.6875Mg0.3125Se0.3125Te0.6875", "second": "GaSb"}, "method": "VASP, version 6.6.1. Each layer is strained to the substrate's lattice and relaxed in r²SCAN+rVV10, an alloy as one quasirandom cell of 32 atoms. Its band edges are HSE06's, plus the shift that spin–orbit coupling gives the valence edge at Γ in r²SCAN. An alloy's conduction edge is the centre of its lowest valley, by our own unfolding of the cell's states. A cubic alloy's valence edge comes from the centre of its cell's three top levels, which our own code splits again by the standard three-band formula, with the parent crystals' calculated splitting under that strain and the cell's own strength of spin–orbit coupling. A superlattice of the two, of 24 to 128 atoms and relaxed in r²SCAN, lines them up by the electrostatic potential at its inner atoms. Our own optimiser moves the atoms, and a step whose electrons don't converge is discarded and repeated with another algorithm.", "check_against_measurements": {"summary": "Against 14 measured junctions between families, the barrier for holes missed by 0.38 eV on average and by up to 0.75. Ten have germanium or its tin alloy as one side, six of them from one laboratory, and all ten steps came out too large in size. Only two join a III–V to a II–VI, and both came out about 0.2 eV too small. The other two, with silicon and copper chloride, came out 0.6 eV too small, and silicon-rich layers were left out of these rules after that was seen. Ten were measured on (001), where the offset depends on the interface's make-up, and all were calculated on (110). Barriers for electrons missed by 0.34 on average, their changes were no better than predicting none, and the gaps weren't scored.", "properties": {"barrier for holes": {"bar": "missed, with values 0.38 eV off on average against a bar of 0.34, though its error in a change is 0.17 where predicting no change has 0.49", "least_change_taken_as_resolved": "0.65 eV"}}, "failed": {"barrier for electrons": "an error in a change of 0.34 eV, against a bar of 0.17 and 0.33 for predicting no change"}}, "no_result": "The superlattice's relaxation did not settle.", "run_times": ["r²SCAN+rVV10 relaxation of a strained layer in VASP, 2 runs (4 to 32 atoms): 118 to 3,516 s each on 16 vCPUs (AMD EPYC).", "r²SCAN and HSE06 levels of a strained layer in VASP, 2 runs (4 to 32 atoms): 167 to 1,667 s each on 16 vCPUs (Intel Xeon).", "r²SCAN levels of a strained layer, without and with spin–orbit coupling, in VASP, 2 runs (4 to 32 atoms): 142 to 594 s each on 16 vCPUs (AMD EPYC).", "r²SCAN relaxation of the superlattice in VASP (128 atoms): 4,337 s on 60 vCPUs (AMD EPYC)."]}